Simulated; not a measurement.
{"formula": "Zr4InAlC2", "space_group": "P-6m2", "property": "Bader charges", "method": {"name": "r²SCAN, with Bader's analysis of the density", "program": "our DFT code", "known_error": "In our tests on over 100 crystals, our DFT code's and VASP's mean charges of an element differed by 0.01 e in the median, and by about 0.3 e at most, in perchlorates, where our DFT code's match a calculation with all the electrons."}, "notes": ["A Bader charge is not an oxidation state: in a salt it's usually smaller, and in an alloy it also counts how the atoms share the space.", "Our own script averages the atoms' charges, and gives any maximum of the density on a bond between two like atoms of a non-metal or metalloid to those atoms.", "Electrons between the atoms, as in an electride, count as an atom's unless the density has a maximum there."], "structure": {"cell": {"a": 3.341, "c": 14.807}, "sites": [["Zr", "2g", 0, 0, 0.3398], ["Zr", "2h", "1/3", "2/3", 0.1707], ["In", "1a", 0, 0, 0], ["Al", "1d", "1/3", "2/3", 0.5], ["C", "2i", "2/3", "1/3", 0.2541]], "relaxed_in": "r²SCAN", "starting_structure": "a calculated one from the Open Quantum Materials Database"}, "values": {"mean_charges_e": {"Zr": 1.59, "In": -0.95, "Al": -0.96, "C": -2.22}, "mean_basin_volumes_Å3": {"Zr": 14.6, "In": 29.1, "Al": 26.3, "C": 14.8}}, "ground_state": {"method": "r²SCAN", "program": "our DFT code", "energy_above_hull_meV_per_atom": 36, "magnetic_order": "none"}, "run_times": {"this_property": ["Our DFT code, r²SCAN single point with Bader charges (8 atoms, 900 k-points): 43 s on 4 vCPUs (Intel Xeon)."]}}